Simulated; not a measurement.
{"subject": "Segregation of H as an interstitial to the coincidence interface of tetragonal MoSi2(110) with Ti(0001)", "series": ["Guests as interstitials at the coincidence interface of tetragonal MoSi2(110) with Ti(0001), in which the guest changes", "H as an interstitial at the interfaces of MoSi2 (C11b), in which the other material or the faces that meet changes"], "method": "Plane-wave PAW r²SCAN, at a cutoff of 510 eV, with no spin–orbit coupling, zero-point energy or entropy. The periodic cell has 108 sites and one guest for every 0.71 nm² of the interface, 9.0 Å from its images. Its size is fixed, and its second interface, whose atoms are held, is 13.5 Å away across the MoSi2. The learned potential PET-MAD proposed forms at the interface from 66 starts, and from more in a second search. r²SCAN relaxed 9 of those forms, mostly the likeliest to be lowest. The perfect crystal, in a cell of 81 sites, was searched likewise. Throughout, the perfect crystal included, the guest is an added atom. It may prefer another sort of site, which isn't compared here. A guest beside a vacancy wasn't tried, and a large one may lie lower there. Nor was it tried on the sites of the Ti or inside that, where it may lie lower. Relaxations ran to 0.015 eV/Å, looser than the program's default, on 6 k-points with a Gaussian smearing of 0.25 eV. Each energy is a single point on 35 k-points, at a smearing of 0.15 eV, with a search for lower electronic states, extrapolated to no smearing. In those the program solves a few k-points and interpolates to the rest, which isn't its default, and the search's trials take a coarser mesh. The other cells' meshes are about as dense. The other methods are such single points on r²SCAN's lowest structures, scaled to their own volume of MoSi2: PBEsol (480 eV, lengths × 0.9978) and RPBE (480 eV, lengths × 1.0101). Neighbours are an element's atoms up to 1.25 times as far as its nearest. A Bader charge is left out where the program warned that the basins are ill-defined. A segregation energy is a form's energy less that of the guest's lowest form in the perfect crystal, so a negative one means that the interface binds it. The perfect crystal's lowest form was also relaxed in r²SCAN in a cell of 432 sites. That changes its lowest energy by -0.05 eV in r²SCAN, -0.05 eV in PBEsol and -0.05 eV in RPBE, and the segregation energies count from there. Whether the guest would dissolve or precipitate isn't tested.", "known_errors": "In our tests on 6 cases at interfaces, twice the area moved the lowest segregation energy by 0.04 eV on average (8% of the mean size, and at most 0.11 eV), and the change in the work of separation by 0.07 eV on average (8% of the mean size, and at most 0.18 eV). Harder searches on other potentials found a form over 0.05 eV lower, in the bulk or at the interface, in none of 20 random cases, and on the faces in 4 of 20. None of those tests had a compound wire or SiO2. An added guest in a conducting compound has many forms. In MoSi2 and WSi2 a defect's energy can converge slowly with the cell's size. So a weak binding's sign may differ at a lower coverage. ", "lab_check": "Too few measurements could be compared to pass or fail our segregation energies at interfaces. Against the only one, a loosely measured enthalpy at Al's interface with Al₂O₃, r²SCAN bound the guest too weakly, by 57% of the measured size.", "clean_interface": {"method": "r²SCAN", "surface_cells_of_wire_and_partner": [4, 9], "angle_between_their_shortest_lattice_vectors_deg": 0.1, "wire_strain_percent": 0, "partner_principal_strains_percent": [2.8, 2.5], "wire_thickness_A": 13.5, "partner_thickness_A": 9.2, "wire_atoms_in_a_full_layer": 12, "wire_atoms_added_at_the_interface": 0, "wires_outer_layers": [{"atoms": 12, "spacing_from_the_partners_first_layer_A": 2.31}], "pairs_across_the_interface": {"Mo-Ti": {"shortest_A": 2.55, "within_3.77_A": {"pairs_per_nm2": 26.8, "mean_A": 3.3}}, "Si-Ti": {"shortest_A": 2.43, "within_3.25_A": {"pairs_per_nm2": 24.0, "mean_A": 2.73}}}, "work_of_separation_J_m2": 3.98, "work_of_parting_one_layer_within_the_wire_J_m2": 3.75, "found_by": "learned potentials' searches over translations and the number of the wire's formula units, with the lowest forms relaxed in r²SCAN. The orientation and termination were chosen, and the interface was kept sharp."}, "doubts": ["Some of these results are doubtful; see the notes after them."], "in_the_perfect_crystal": [{"form": "interstitial", "r²SCAN": {"nearest_site_of_the_clean_cell_A": 1.65, "guest_to_neighbours_A": {"Si": [1.8, 1.8], "Mo": [1.84, 1.84]}, "guest_Voronoi_volume_A3": 7.6, "largest_move_of_the_host_A": 0.15, "guest_Bader_charge_e": -0.62, "guest_Hirshfeld_moment_muB": 0.0}, "PBEsol": {"guest_Hirshfeld_moment_muB": 0.0}, "RPBE": {"guest_Hirshfeld_moment_muB": 0.0}}], "at_the_interface": [{"form": "interstitial, 1.6 Å from the plane, towards the Ti", "such_places_per_nm2": 2.82, "r²SCAN": {"nearest_site_of_the_clean_cell_A": 1.8, "guest_to_neighbours_A": {"Ti": [1.86, 1.88, 1.88, 1.89]}, "guest_Voronoi_volume_A3": 10.3, "largest_move_of_the_host_A": 0.09, "guest_Hirshfeld_moment_muB": 0.0, "segregation_energy_eV": -1.98}, "PBEsol": {"guest_Hirshfeld_moment_muB": 0.0}, "RPBE": {"guest_Hirshfeld_moment_muB": 0.0}}, {"form": "interstitial, 1.6 Å from the plane, towards the Ti", "such_places_per_nm2": 2.82, "r²SCAN": {"nearest_site_of_the_clean_cell_A": 1.76, "guest_to_neighbours_A": {"Ti": [1.87, 1.87, 1.89, 1.9]}, "guest_Voronoi_volume_A3": 10.3, "largest_move_of_the_host_A": 0.15, "guest_Hirshfeld_moment_muB": 0.0, "segregation_energy_eV": -1.89}}, {"form": "interstitial, 1.7 Å from the plane, towards the Ti", "such_places_per_nm2": 2.82, "r²SCAN": {"nearest_site_of_the_clean_cell_A": 1.73, "guest_to_neighbours_A": {"Ti": [1.84, 1.85, 1.85, 1.85]}, "guest_Voronoi_volume_A3": 10.0, "largest_move_of_the_host_A": 0.11, "guest_Hirshfeld_moment_muB": 0.0, "segregation_energy_eV": -1.88}}, {"form": "interstitial, 1.6 Å from the plane, towards the Ti", "such_places_per_nm2": 1.41, "r²SCAN": {"nearest_site_of_the_clean_cell_A": 1.78, "guest_to_neighbours_A": {"Ti": [1.87, 1.87, 1.87, 1.9]}, "guest_Voronoi_volume_A3": 10.2, "largest_move_of_the_host_A": 0.12, "guest_Hirshfeld_moment_muB": 0.0, "segregation_energy_eV": -1.87}}, {"form": "interstitial, 1.7 Å from the plane, towards the Ti", "such_places_per_nm2": 1.41, "r²SCAN": {"nearest_site_of_the_clean_cell_A": 1.73, "guest_to_neighbours_A": {"Ti": [1.82, 1.85, 1.85, 1.85]}, "guest_Voronoi_volume_A3": 9.9, "largest_move_of_the_host_A": 0.1, "guest_Hirshfeld_moment_muB": 0.0, "segregation_energy_eV": -1.86}}, {"form": "interstitial, 0.6 Å from the plane, towards the Ti", "such_places_per_nm2": 1.41, "r²SCAN": {"nearest_site_of_the_clean_cell_A": 1.79, "guest_to_neighbours_A": {"Ti": [1.89, 1.89, 2.02], "Mo": [1.91]}, "guest_Voronoi_volume_A3": 9.8, "largest_move_of_the_host_A": 0.1, "guest_Hirshfeld_moment_muB": 0.0, "segregation_energy_eV": -1.82}}], "lowest_form": {"segregation_energy_eV": {"r²SCAN": -1.98, "PBEsol": -1.79, "RPBE": -1.77}, "agreement": "The methods agree on the sign. In r²SCAN, PBEsol and RPBE the interface binds the guest. They span 0.21 eV, or 11% of the largest."}, "cohesion": {"method": "The cell is parted between its two materials by 13 Å of vacuum, with a dipole correction, and relaxed. The change in the work of separation is the guest's energy on the faces less that in its lowest form at the interface (Rice and Wang's measure), so a positive one strengthens it and a negative one embrittles it. This is ideal brittle parting, with no plasticity, and it matters only as far as the guest gathers there. r²SCAN relaxed 5 of the potential's forms on the faces. The two materials stay joined at the cell's second interface.", "lab_check": "This sort missed its lab check, of the sign of a guest's effect on adhesion. With the guest in the lowest form that counted on either face, r²SCAN (in some cases r²SCAN+rVV10) had the right sign in 12 of 13 cases where it lowers a measured adhesion, and in 6 of 11 where it raises one (3 of 11 before we found values on oxides' faces unsound, and stopped counting them). With the guest kept on the wire's face those were 9 of 13 and 9 of 11. Most of the measurements are loose, and a bare face can be far more reactive than a real one.", "doubts": ["Some of these results are doubtful; see the notes after them."], "with_the_guest_on_the_face_of_the_wire": {"form": "added, 1.7 Å beyond the outermost plane of the face of MoSi2", "r²SCAN": {"guest_to_neighbours_A": {"Mo": [1.75]}, "largest_move_of_the_host_A": 0.05, "guest_Bader_charge_e": -0.36, "guest_Hirshfeld_moment_muB": 0.0, "change_in_work_function_eV": 0.4, "segregation_energy_eV": -1.48}, "PBEsol": {"guest_Hirshfeld_moment_muB": 0.0}, "RPBE": {"guest_Hirshfeld_moment_muB": 0.0}, "change_in_work_of_separation_eV_per_guest": {"r²SCAN": 0.5, "PBEsol": 0.47, "RPBE": 0.38}, "at_this_coverage": {"r²SCAN": {"J_m2": 0.11, "percent_of_the_clean_work": 2.8}}, "agreement": "The methods agree on the sign. In r²SCAN, PBEsol and RPBE it raises the work of this parting, which isn't the easiest. They span 0.12 eV, or 24% of the largest."}, "with_the_guest_on_the_face_of_the_other_material": {"form": "added, 1.0 Å beyond the outermost plane of the face of Ti", "r²SCAN": {"guest_to_neighbours_A": {"Ti": [1.96, 1.96, 1.96]}, "largest_move_of_the_host_A": 0.11, "guest_Hirshfeld_moment_muB": 0.06, "change_in_work_function_eV": 0.03, "segregation_energy_eV": -2.42}, "PBEsol": {"guest_Hirshfeld_moment_muB": 0.03}, "RPBE": {"guest_Hirshfeld_moment_muB": 0.05}, "change_in_work_of_separation_eV_per_guest": {"r²SCAN": -0.44, "PBEsol": -0.43, "RPBE": -0.5}, "at_this_coverage": {"r²SCAN": {"J_m2": -0.1, "percent_of_the_clean_work": -2.5}}, "agreement": "The methods agree on the sign. In r²SCAN, PBEsol and RPBE it lowers the work of separation of the interface. They span 0.07 eV, or 14% of the largest."}, "notes_on_the_results": {"doubts": ["In r²SCAN, PBEsol and RPBE, on the faces, the cell without the guest is magnetic, and the guest can change its moments.", "The clean MoSi2 parts more easily within itself, so this isn't where the joint would break, and its own atoms may also gain by staying on the other face."]}}, "structure": {"about": "The lowest form at the interface, relaxed in r²SCAN, in Å, from the guest outwards. The interface is normal to z.", "cell": [[9.035, 0.0, 0.0], [4.496, 7.837, 0.0], [-0.394, -0.228, 22.774]], "atoms": "H 0.00 0.00 0.00; Ti 0.03 -0.04 1.86; Ti 1.59 0.90 -0.44; Ti -1.60 0.89 -0.42; Ti 0.02 -1.78 -0.62; Mo 0.01 0.93 -2.81; Si -2.20 -0.44 -2.60; Ti -3.00 -1.66 -0.38; Ti 1.46 -2.56 1.80; Si 2.21 -0.43 -2.63; Si -0.01 -1.69 -3.04; Ti 3.03 -1.66 -0.43; Ti -1.46 -2.57 1.86; Ti 1.48 2.64 1.82; Ti -1.49 2.68 1.77; Ti 2.98 0.02 1.92; Ti 0.01 3.53 -0.59; Ti -3.02 0.00 1.93; Si -2.19 2.26 -2.62; Si 2.22 2.29 -2.60; Ti -1.50 0.90 4.08; Ti -0.05 -1.76 4.16; Ti 1.54 0.91 4.19; Ti 4.52 0.89 -0.13; Ti 3.06 3.49 -0.36; Si 0.01 3.55 -3.03; Mo -2.25 -2.99 -2.82; Mo 2.28 -3.00 -2.80; Si -1.13 0.27 -4.98; Mo 1.17 -1.02 -5.04; Mo 4.52 0.93 -2.68; Si 1.14 1.57 -4.98; Ti 0.03 3.53 4.08; Ti -2.95 -1.75 4.20; Ti 3.02 -1.68 4.18; Si -4.48 -1.74 -2.60; Ti -4.51 -2.61 1.81; Ti 4.50 2.65 1.92; Si -1.15 -2.36 -5.06; Mo -1.15 2.87 -5.04; Si 3.41 0.28 -4.91; Mo -3.38 -1.03 -4.98; Si -3.40 1.57 -4.90; Ti 4.48 0.88 4.24; Ti 2.99 3.58 4.20; Si 1.15 -3.66 -4.98; Si 4.49 3.62 -2.59; Ti -0.05 0.06 6.37; Mo 3.39 2.88 -4.98; Ti -1.51 2.65 6.13; Ti 5.97 3.47 -0.42; Ti 1.50 -2.63 6.37; Ti -2.96 0.08 6.42; Si -3.35 -3.63 -5.06; Ti 1.45 2.67 6.43; Ti 2.99 0.03 6.58; Ti -1.50 -2.58 6.59; Mo 0.01 0.92 -7.27; Si 0.03 -1.68 -7.27; Si -2.27 -0.39 -7.25; Si 2.27 -0.38 -7.26; Si -5.63 -2.34 -4.98; Si 2.28 2.23 -7.25; Si -2.25 2.23 -7.27; Ti 6.01 3.54 4.08; Si -0.02 3.52 -7.28; Mo 2.28 -3.00 -7.27; Mo -2.24 -3.00 -7.28; Ti -4.52 -2.62 6.43; Ti 4.57 2.67 6.42; Mo 4.53 0.92 -7.25; Si -4.49 -1.68 -7.25; Si -1.49 -0.04 8.60; Si 0.77 1.29 8.60; Mo 0.75 -1.27 8.81; Mo -1.52 2.65 8.68; Si 4.51 3.52 -7.25; Si 0.70 -3.82 8.60; Si -1.49 -2.57 9.02; Si 2.99 0.03 9.02; Si -3.84 1.31 8.62; Si -1.11 0.28 -9.53; Mo 1.14 -1.04 -9.51; Mo -3.78 -1.27 8.79; Mo 3.00 2.64 8.79; Si 1.12 1.57 -9.54; Si -1.13 -2.35 -9.51; Mo -1.13 2.88 -9.54; Si 3.42 0.28 -9.50; Si -3.70 -3.85 8.62; Mo -3.38 -1.04 -9.52; Si -3.39 1.57 -9.51; Si 1.17 -3.65 -9.53; Mo 3.39 2.88 -9.52; Si -3.37 -3.65 -9.52; Si -6.05 -2.52 8.60; Mo -0.39 0.69 10.97; Si -0.35 -1.91 11.06; Si 1.85 -0.63 11.06; Si -2.64 -0.61 10.97; Si 1.86 2.00 10.97; Si -5.64 -2.36 -9.54; Si -2.64 2.00 10.90; Si -0.41 3.29 10.90; Mo 1.88 -3.23 10.97; Mo -2.66 -3.24 11.03; Mo 4.15 0.70 11.03; Si -4.90 -1.93 10.97; Si 4.13 3.30 10.97"}, "notes_on_the_results": {"doubts": ["In its lowest form at the interface the guest has slipped into or just under the first layer of the Ti, and deeper places there may be lower still."]}, "run_times": ["relaxations with the learned potential PET-MAD, which propose the guest's sites, 4 runs (81 to 108 atoms): 61 to 199 s each on 16 vCPUs (AMD EPYC, Intel Xeon).", "r²SCAN relaxation, 17 runs (81 to 109 atoms): 67 to 1,200 s each on 8 vCPUs (AMD EPYC, Intel Xeon).", "r²SCAN single point, with a search for lower electronic states, in the DFT code, 11 runs (81 to 109 atoms): 295 to 4,248 s each on 8 vCPUs (AMD EPYC, Intel Xeon).", "PBEsol stresses of the perfect crystal, for its lattice, in the DFT code (3 atoms): 20 s on 16 vCPUs (AMD EPYC).", "PBEsol single point, with a search for lower electronic states, in the DFT code, 6 runs (81 to 109 atoms): 134 to 982 s each on 8 vCPUs (AMD EPYC, Intel Xeon).", "RPBE stresses of the perfect crystal, for its lattice, in the DFT code (3 atoms): 19 s on 16 vCPUs (AMD EPYC).", "RPBE single point, with a search for lower electronic states, in the DFT code, 5 runs (81 to 108 atoms): 167 to 1,007 s each on 8 vCPUs (AMD EPYC, Intel Xeon).", "RPBE single point, with a search for lower electronic states, in the DFT code, 6 runs (108 to 433 atoms): 25 to 63 s each on one H100.", "r²SCAN relaxation, in which at least one calculation stopped for want of memory, 7 runs: 402 to 1,260 s each on 8 vCPUs (AMD EPYC, Intel Xeon).", "r²SCAN relaxation (108 atoms): 641 s on 16 vCPUs (Intel Xeon).", "r²SCAN relaxation, 7 runs (108 to 433 atoms): 17 to 40 s each on one H100.", "r²SCAN single point, with a search for lower electronic states, in the DFT code, in which at least one calculation stopped for want of memory: 387 s on 16 vCPUs (Intel Xeon).", "r²SCAN single point, with a search for lower electronic states, in the DFT code (108 atoms): 2,195 s on 32 vCPUs (Intel Xeon).", "r²SCAN single point, with a search for lower electronic states, in the DFT code, 5 runs (109 to 433 atoms): 56 to 122 s each on one H100.", "PBEsol single point, with a search for lower electronic states, in the DFT code, 5 runs (108 to 433 atoms): 26 to 58 s each on one H100.", "rev-vdW-DF2 stresses of the perfect crystal, for its lattice, in the DFT code (3 atoms): 36 s on 16 vCPUs (Intel Xeon).", "rev-vdW-DF2 single point, with a search for lower electronic states, in the DFT code, 2 runs (81 to 82 atoms): 142 to 155 s each on 8 vCPUs (AMD EPYC).", "rev-vdW-DF2 single point, with a search for lower electronic states, in the DFT code, 2 runs (432 to 433 atoms): 31 to 55 s each on one H100."]}